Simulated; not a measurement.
{"formula": "RbNaPuS3", "space_group": "P2_1/m", "property": "magnetic ground state among collinear orders", "method": {"name": "r²SCAN+rVV10", "program": "dft", "known_error": "On compounds of Ce, Yb and the actinides in our tests, it told rightly whether a magnet has a net moment or is an antiferromagnet in 29 of 41, and gave moments to 30 of 43 that have no magnetic order."}, "notes": ["The moments are spins alone, and a site's is that within a sphere whose radius is about 0.4 of its atom's shortest bond.", "A label such as S1 counts that element's sites, in the structure's order.", "The values with spin–orbit coupling rest on a further run, with no atom moved and the spins started along c. All the others leave it out. A small change in an actinide's spin doesn't show that the coupling matters little.", "A partly filled 5f shell has several states in r²SCAN, and a calculation can end in one that is up to 0.1 eV per atom above the lowest, with another gap and another ranking of the magnetic orders.", "The moments on plutonium are the spins alone, without the orbital moment, which opposes the spin and is usually as large or larger. The real moments on plutonium, and their order, may be quite different, or they may vanish.", "r²SCAN puts the filled 5f levels of plutonium too high and the empty ones too low, so the real gap may be much wider than r²SCAN's."], "caution": "Some of these results are doubtful; see the notes after them.", "structure": {"cell": {"a": 8.057, "b": 4.099, "c": 9.822, "beta": 89.83}, "sites": [["Rb", "2e", 0.0643, 0.25, 0.3272], ["Na", "2e", 0.7078, 0.25, 0.0073], ["Pu", "2e", 0.4316, 0.25, 0.6775], ["S", "2e", 0.1731, 0.25, 0.8273], ["S", "2e", 0.4263, 0.25, 0.1841], ["S", "2e", 0.6877, 0.25, 0.4854]], "relaxed_in": "r²SCAN+rVV10", "starting_structure": "a calculated one from the Alexandria database"}, "values": {"magnetic_order": "ferromagnetic", "kind_of_order_is_decided_in_this_method": false, "net_moment_μB_per_formula_unit": 4.0, "magnetisation_T": 0.29, "site_moments_μB": {"Pu": 3.98, "S1": -0.12, "S2": -0.07, "S3": -0.1}, "with_spin_orbit": {"sizes_of_spin_moments_μB": {"Pu": 3.78}, "net_spin_moment_μB_per_formula_unit": 3.86}, "without_it_on_the_same_k_points": {"sizes_of_spin_moments_μB": {"Pu": 3.98}, "net_spin_moment_μB_per_formula_unit": 4.0}, "list_of_orders": [{"order": "parallel spins", "energy_meV_per_magnetic_atom": 0}, {"order": "spins opposed in none of the Pu–Pu pairs at 4.10 Å, none at 4.19 Å, none at 6.75 Å and all at 8.05 Å", "energy_meV_per_magnetic_atom": 0.2}, {"order": "spins opposed in none of the Pu–Pu pairs at 4.10 Å, none at 4.19 Å, all at 6.75 Å and none at 8.05 Å", "energy_meV_per_magnetic_atom": 0.5}, {"order": "spins opposed in none of the Pu–Pu pairs at 4.10 Å, none at 4.19 Å, all at 6.75 Å and all at 8.05 Å", "energy_meV_per_magnetic_atom": 0.6}, {"order": "spins opposed in all of the Pu–Pu pairs at 4.10 Å, half at 4.19 Å, half at 6.75 Å and half at 8.05 Å", "energy_meV_per_magnetic_atom": 9.0}]}, "ground_state": {"method": "r²SCAN+rVV10", "program": "dft", "energy_above_hull_meV_per_atom": 51}, "notes_on_the_results": {"notes": ["By their coarse meshes of k-points, the list's energies can be several meV off.", "The magnetic order is undecided, since the lowest states are too close to rank with confidence. One of them has opposed spins and no net moment, and the values are for another.", "This is the lowest state found from ten collinear starts. The list's distances and energies, per Pu, are from rougher runs with fewer k-points, on the structure relaxed from parallel spins. With the full k-points, and relaxed only where that promised a gain, the best other state lies 0.2 meV per Pu higher. In the rougher runs, an opposed order at +3.9 meV per Pu has a gap in r²SCAN+rVV10 that is 0.18 eV wider than parallel spins'. The list leaves out further states, from +3.9 up."]}}